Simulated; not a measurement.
{"formula": "LiNpF6", "space_group": "C2/m", "property": "Bader charges", "method": {"name": "r²SCAN+U (U = 1 eV on Np), with Bader's analysis of the density", "program": "our DFT code", "known_error": "In our tests on over 100 crystals, our DFT code's and VASP's mean charges of an element differed by 0.01 e in the median, and by about 0.3 e at most, in perchlorates, where our DFT code's match a calculation with all the electrons."}, "notes": ["A Bader charge is not an oxidation state: in a salt it's usually smaller, and in an alloy it also counts how the atoms share the space.", "Our own script averages the atoms' charges, and gives any maximum of the density on a bond between two like atoms of a non-metal or metalloid to those atoms.", "The values leave out spin–orbit coupling.", "The remaining notes are on the crystal's structure and ground state.", "The ground state's moments on neptunium are the spins alone, without the orbital moments that spin–orbit coupling brings. The real moments on neptunium, and their order, may be quite different, or they may vanish.", "An order of f orbitals can distort a crystal far more here than it really does.", "With spin–orbit coupling a gap in r²SCAN+U is usually too narrow, so it needn't be nearer the real one than the gap without.", "r²SCAN+U can choose the wrong magnetic order, or give one to a crystal that really has none."], "caution": "The crystal's structure or ground state is in some doubt; see the notes after the results.", "values": {"mean_charges_e": {"Li": 0.93, "Np": 3.07, "F": -0.67}, "mean_basin_volumes_Å3": {"Li": 3.0, "Np": 15.3, "F": 16.4}}, "structure": {"cell": {"a": 9.469, "b": 5.722, "c": 5.513, "beta": 124.17}, "sites": [["Li", "2a", 0, 0, 0], ["Np", "2d", 0, 0.5, 0.5], ["F", "4i", 0.2448, 0, 0.354], ["F", "8j", 0.0571, 0.2479, 0.8115]], "relaxed_in": "r²SCAN+U (U = 1 eV on Np)", "starting_structure": "a calculated one, made by putting other elements into a structure from the Materials Project or the Crystallography Open Database and relaxing it with the learned potential PET-OMat"}, "ground_state": {"method": "r²SCAN+U", "program": "our DFT code", "energy_above_hull_meV_per_atom": 0, "magnetic_order": "ferromagnetic", "kind_of_order_is_decided_in_this_method": false}, "notes_on_the_results": {"notes": ["The basins leave out 6% of the cell, where the density is under 0.001 electrons per bohr³.", "The remaining notes are on the crystal's structure and ground state.", "The crystal's relaxation moved far from the starting structure.", "The crystal's relaxation began in space group Fm-3m with 8 atoms in the primitive cell, and didn't keep that symmetry.", "The magnetic order is undecided, since the lowest states are too close to rank with confidence.", "The gap depends on the order: in r²SCAN+U and on the same k-points, another state, with opposed spins and no net moment, has a gap that is 0.06 eV wider."]}, "run_times": {"this_property": ["Our DFT code, r²SCAN+U single point with Bader charges (8 atoms, 320 k-points, spin-polarised): 9 s on 16 vCPUs (AMD EPYC)."]}}